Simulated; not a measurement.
{"formula": "Ba8IrPt3", "space_group": "R-3m", "property": "orbital make-up of the electronic states", "method": {"name": "r²SCAN+rVV10, with Löwdin's projections of the states", "program": "our DFT code", "known_error": "In our tests on 61 crystals, our DFT code and VASP agreed within 0.05 eV on a centre and 1 point on a share nine times in ten, but another choice of orbitals often changes a share by 10 to 60% of itself, and typically moves a centre by 0.1 eV, or by 0.3 for an early metal's d and 0.7 for a metal's p."}, "notes": ["Our DFT code projects the states on free atoms' orbitals, made orthogonal by Löwdin's method, and our own script averages over energy, so counts and shares are approximate.", "A shell's centre is the mean energy of the middle 80% of its filled states, over all its element's atoms, and its marks are the means around their 10% and 90% points. Its count includes its share of the bonds, so a formally empty shell has one too.", "Energies are from the Fermi level, and states are counted down to −12 eV, or −17 for Ba 5p. A shell may have gaps between its marks, so its centre is a mean and needn't be a level. Weight in a distant band can pull a mark far out, and the centre too.", "Densities of states are of both spins, and are converged to about 5%, except beside narrow peaks and in dips. Those at the Fermi level are averaged over about 0.1 eV, so beside a steep edge they take in its tail.", "The rest of the states lies in shells that aren't named, such as most elements' outer s, or in no orbital, as between the atoms. Most metals' empty p shells aren't projected on, so their neighbours' counts and shares take in part of that weight.", "The empty d shell of Ba is projected on for the shares, and not for the counts.", "The d shell of Ba is wide enough to take in part of the neighbours' states, so its weight at the Fermi level can be too high.", "These states are calculated without spin–orbit coupling, which would split Ba 5p, Ir 5d and Pt 5d."], "structure": {"cell": {"a": 9.096, "c": 21.957}, "sites": [["Ba", "6c", 0, 0, 0.2589], ["Ba", "18h", 0.1622, 0.8378, 0.0748], ["Ir", "3a", 0, 0, 0], ["Pt", "9e", 0.5, 0, 0]], "relaxed_in": "r²SCAN+rVV10", "starting_structure": "a calculated one from the Alexandria database"}, "values": {"filled_shells": {"Ba 5p": {"electrons_per_atom": 6.0, "centre_eV": -13.93, "lower_mark_eV": -14.2, "upper_mark_eV": -13.7}, "Ir 5d": {"electrons_per_atom": 8.9, "centre_eV": -1.69, "lower_mark_eV": -1.9, "upper_mark_eV": -1.5}, "Pt 5d": {"electrons_per_atom": 9.5, "centre_eV": -2.85, "lower_mark_eV": -3.2, "upper_mark_eV": -2.7}}, "states_at_the_fermi_level_per_eV_per_atom": 0.47, "mean_states_per_eV_per_atom_in_ranges_from_the_fermi_level": {"−1.5 to 0 eV": 0.45, "−0.3 to 0 eV": 0.53, "0 to 0.3 eV": 0.46, "0 to 1.5 eV": 0.93}, "shares_at_the_fermi_level_percent": {"Ba 5d": 63, "Pt 5d": 2, "Ir 5d": 2, "the rest": 33}, "states_at_the_fermi_level_per_eV_per_atom_of_its_element": {"Ba 5d": 0.45, "Ir 5d": 0.091, "Pt 5d": 0.032}}, "ground_state": {"method": "r²SCAN+rVV10", "program": "our DFT code", "energy_above_hull_meV_per_atom": 21, "magnetic_order": "none"}, "notes_on_the_results": {"notes": ["Within 1.5 eV of the Fermi level the density of states, per eV and atom and averaged over about 0.1 eV, is highest (1.76) at +1.40 eV. Within 1.5 eV of the Fermi level it is lowest (0.074) at −1.25 eV."]}, "run_times": {"this_property": ["Our DFT code, r²SCAN+rVV10 single point with density of states, 2 runs (12 atoms, 5×5×5 k-mesh, 9×9×9 k-mesh for the density of states): 45 to 54 s each on 16 vCPUs (AMD EPYC).", "Of these, the runs added for the analysis of the shells (methods run: r²SCAN+rVV10) used 14 vCPU-minutes.", "Of these, the runs added for the analysis of the Fermi level (methods run: r²SCAN+rVV10) used 12 vCPU-minutes.", "A calculation may also rest on runs that weren't added for it."]}}